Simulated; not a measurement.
{"formula": "CsCuZrS3", "space_group": "Cmcm", "property": "the gap in a hybrid that is tuned to an exact condition in this crystal", "method": {"name": "an optimally tuned hybrid, starting from the crystal as relaxed in r²SCAN", "program": "Our DFT code; Quantum ESPRESSO 7.5 and the patched development version 8.0dev_s227 for the tuning; Wannier90 4.0.3", "run_in": "an optimally tuned hybrid with spin–orbit coupling", "in_general": "It is a PBE-based variant of Wing et al.'s hybrid (arXiv:2012.03278). Exact exchange has a share 1/ε∞ at long range. At short range it is tuned until removing an electron from a valence Wannier function costs its level's depth. Elements beyond Ni bring spin–orbit coupling. On 16 simple solids' measured cells, ours missed measured gaps by 0.13 eV on average, 0.4 at worst, allowing for omitted zero-point motion. Quantum ESPRESSO gives the energies, Wannier90 the function, pydefect the images' term and our DFT code the bands. Our own scripts find the share and the function's level and spread, and take spin–orbit coupling and off-mesh edges from a simpler hybrid.", "caveats": ["With r²SCAN's permittivity in place of a hybrid's, this version's gaps lay 0.1 eV under the published method's on average in 16 solids, and 0.3 eV under at most."]}, "notes": ["The crystal as relaxed in r²SCAN was calculated, with no atom moved, in a hybrid based on PBE whose share of exact exchange changes smoothly with the distance between electrons, from one value to another, and is half-way at 1.3 Å. That distance, set by a range parameter of 0.2 per bohr, is held fixed. Quantum ESPRESSO and Wannier90 tuned the share, and our DFT code gave the bands."], "caution": "Some of these results are doubtful; see the notes after them.", "structure": {"cell": {"a": 3.786, "b": 15.514, "c": 9.86}, "sites": [["Cs", "4c", 0, 0.258, 0.25], ["Cu", "4c", 0, 0.5338, 0.25], ["Zr", "4a", 0, 0, 0], ["S", "4c", 0, 0.9459, 0.25], ["S", "8f", 0, 0.3901, 0.5521]], "relaxed_in": "r²SCAN", "starting_structure": "a calculated one from the Alexandria database"}, "values": {"band_gap_by_the_optimally_tuned_hybrid_in_eV": 1.85, "excess_of_the_least_direct_gap_over_the_band_gap_by_the_optimally_tuned_hybrid_in_eV": 0, "tuned_share_of_exact_exchange_at_short_range_in_%": 27.6, "spread_of_the_Wannier_function_that_it's_tuned_on_in_Å²": 2.54}, "notes_on_the_results": {"notes": ["At long range the share is 14.5%, the inverse of the electronic permittivity, which by perturbation theory in r²SCAN is 6.88, the mean of the principal values 4.36, 7.99 and 8.28. One share is a rough description of screening that differs so much by direction.", "The share at short range was tuned on a Wannier function of the topmost isolated valence bands (14 per formula unit). Of the functions nearest to S, which make up 71% of the levels near the valence top, it had the highest mean level in a first trial. Its centre is at S, and its spread is 2.54 Å².", "In exact theory, taking an electron out of the highest filled level costs just that level's depth. A solid's bands are too spread out to show whether a hybrid obeys this, so it is asked of the function. In a cell of 36 atoms, with 0.33 eV added for the hole's periodic images, taking the electron out cost 0.03 eV more than the depth at a share of 26%, and 0.05 eV less than the depth at a share of 30%. A straight line through those gives the tuned share, 27.6%. An error of a tenth in the images' term would move that by 1.6 points.", "Band gap in the tuned hybrid, with spin–orbit coupling: 1.85 eV, direct, at Γ. Without the coupling the band gap is the same. The change that the coupling makes was found on a coarser k-mesh."]}, "run_times": {"this_calculation": ["Our DFT code, r²SCAN DFPT permittivity and Born charges with their ground state (12 atoms, 80 k-points, 270-point k-mesh for the density and further k-points of its own for the field's response): 92 s on 16 vCPUs (AMD EPYC).", "pydefect, image-charge correction: 2 s on 4 vCPUs (AMD EPYC).", "Our DFT code, PBE-based global hybrid single point, 2 runs (12 atoms): 29 s (20 k-points) and 2.1 min (81 k-points) on 16 vCPUs (Intel Xeon).", "Our DFT code, PBE-based global hybrid single point with band energies, 2 runs (12 atoms): 60 s (20 k-points, bands at 4 k-points) and 3.6 min (81 k-points, bands at 5 k-points) on 16 vCPUs (Intel Xeon).", "Our DFT code, range-separated hybrid single point, 2 runs (12 atoms): 33 s (20 k-points) and 2.2 min (81 k-points) on 16 vCPUs (Intel Xeon).", "Our DFT code, r²SCAN+SOC single point with band energies (12 atoms, 40 k-points, with a search for the band edges over many further k-points): 21 s on 16 vCPUs (Intel Xeon).", "Our DFT code, PBE-based global hybrid+SOC single point (12 atoms, 20 k-points): 6.5 min on 16 vCPUs (Intel Xeon)."]}}